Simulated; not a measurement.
{"title": "Diffusion of Mg through RuAl, by Al vacancies", "series": ["Guests in RuAl, on the Al site", "Mg in intermetallic compounds, on a host atom's site"], "method": "Plane-wave PAW DFT in our DFT code, in a neutral periodic cell of the ideal crystal, of fixed size, at 0 K, with no zero-point energy or spin–orbit coupling. The learned potentials PET-MAD-S 1.6 and PET-OMat-S 1.0 proposed starting structures, and give none of the values. r²SCAN relaxed them with quicker settings: a 2×2×2 k-mesh, a smearing of 0.2 eV, coarser grids, larger cores for a host's late metals, and plane waves that fade out around 390 eV. r²SCAN's energies are single points at those structures, on a 5×5×5 mesh (interpolated from a coarser one) with that cutoff at 450 eV and a search for lower electronic and magnetic states, and are extrapolated from a smearing of 0.1 eV to none. PBEsol, RPBE and optB86b-vdW gave single points on the coarse mesh, with spin only where r²SCAN has moments and with those structures stretched to each one's own lattice, and take r²SCAN's correction for the mesh.", "search": "As the barrier was high, each potential led a search of its own. In the one that is kept, the potential found 14 forms and tried 69 paths between them. Over both, r²SCAN made 51 relaxations, screened the saddles that could matter by single points, and made 23 climbing-image elastic bands, from bent starts. No saddle's vibrations were calculated. The search allows one vacancy, within 5.4 Å of the guest, and at most one host atom on a wrong site, so it leaves out clusters of vacancies. This is diffusion through the perfect lattice, while in a real film grain boundaries are often much faster.", "definitions": "The migration barrier is the highest saddle of the lowest path found on which the guest can travel without end, over the defect's lowest form. The pair has to travel as a whole, so the vacancy must also get round the guest, or leave it and come back. A binding energy is positive where the two attract. The activation energies are the highest saddle over the lone guest on its site, with and without the cost of making the vacancy, and hold at low temperature while few guests are paired. But where a vacancy costs less than the binding energy, most guests on these sites are paired in equilibrium, so the one with equilibrium vacancies counts from the pair, and equals the migration barrier. Clusters aren't allowed for. A guest that prefers another sort of site has to pay that difference too. A removed host atom goes to a reservoir at either of two limits. Each is where the host meets that pure element (hexagonal close-packed Ru; face-centred cubic Al) or, if that comes first, where the other element's vacancies cost nothing. Each method has its own limits, which are named as in r²SCAN. These are outer bounds, which ignore antisites, the host's other compounds and any that the guest would form. A relaxation volume is by how much the defect would swell a free crystal, and directions are on the conventional cell's three axes.", "known_errors": "Against measurements, the main method's activation energies with equilibrium vacancies, taken at a pure element's chemical potential or midway between the two and not at these records' narrower limits, were 51% off on average (2.25 eV, and at worst 101% too high, for Mo in MoSi₂) for 10 cases in TiC, ZrC, NbC, NiAl, MoSi₂, TiSi₂, CoSi₂ and TiN, and 9 were too high. That misses our mark for the values. The other functionals erred alike. The cell's size and the search's limits explain a part. The rest, which wasn't tested, is probably that real samples are off stoichiometry, and diffuse by clusters of defects or along boundaries. So diffusion in a real film may be many decades faster. The barrier wasn't checked apart from the other terms. In tests, a final mesh 1.6 times as dense moved 9 barriers by 0.01 eV on average (0.4% of their size, and 0.03 eV at most), and 21 vacancies' formation energies by 0.03 eV on average (1.4% of their size, and 0.13 eV at most). Cells of twice the size moved 14 barriers by 0.09 eV on average (3.0% of their size, and 0.39 eV at most), and 12 vacancies' formation energies by 0.07 eV on average (2.3% of their size, and 0.29 eV at most). VASP in our DFT code's place moved 7 barriers by 0.01 eV on average (0.3% of their size, and 0.02 eV at most), and 4 vacancies' formation energies by 0.01 eV on average (0.3% of their size, and 0.02 eV at most). The search can miss a lower path or form. Of 53 routes that a test searched again, twice as hard and with other potentials, 4 ended with a saddle or a resting form over 0.1 eV lower, and 2 with one that much higher, by up to 23% of the barrier. Binding energies are less sure in proportion. The denser mesh moved 7 of them by 0.03 eV on average (9% of their size, and 0.06 eV at most), and the larger cells moved 10 by 0.04 eV (10%, and 0.14 eV at most).", "doubts": ["Some of these results are doubtful; see the notes after them."], "host": {"name": "RuAl", "structure": "CsCl type", "space_group": "Pm-3m (221)", "r²SCAN lattice constants, Å": [2.983, 2.983, 2.983], "r²SCAN bulk modulus, GPa": 220, "supercell": "108 sites, at least 12.66 Å from their images", "formation energy, eV per atom": {"r²SCAN": -0.71, "PBEsol": -0.63, "RPBE": -0.63, "optB86b-vdW": -0.63}, "r²SCAN mean Bader charges, e": {"Ru": -2.12, "Al": 2.12}, "r²SCAN chemical potentials, in eV from the pure elements'": {"Ru-rich": {"Ru": 0.0, "Al": -1.42}, "Al-rich": {"Ru": -1.42, "Al": 0.0}}}, "values": {"migration barrier, eV": {"r²SCAN": 3.51, "PBEsol": 3.43, "RPBE": 3.11, "optB86b-vdW": 3.19}, "vacancy's formation energy, eV": {"against pure Al": {"r²SCAN": 3.77, "PBEsol": 3.79, "RPBE": 3.54, "optB86b-vdW": 3.7}, "Ru-rich": {"r²SCAN": 2.35, "PBEsol": 2.54, "RPBE": 2.27, "optB86b-vdW": 2.45}, "Al-rich": {"r²SCAN": 3.77, "PBEsol": 3.79, "RPBE": 3.54, "optB86b-vdW": 3.7}}, "activation energy with equilibrium vacancies, eV": {"Ru-rich": {"r²SCAN": 5.61, "PBEsol": 5.7, "RPBE": 5.13, "optB86b-vdW": 5.4}, "Al-rich": {"r²SCAN": 7.04, "PBEsol": 6.96, "RPBE": 6.4, "optB86b-vdW": 6.66}}, "the lone vacancy": "It rebuilds itself, which gains 0.94 eV in r²SCAN with the quicker settings. Empty or shared site: Ru. An atom of Ru stands on a site of Al.", "binding energy of the lowest pair, eV": {"r²SCAN": 0.24, "PBEsol": 0.26, "RPBE": 0.25, "optB86b-vdW": 0.24}, "activation energy at a fixed concentration of vacancies, eV": {"r²SCAN": 3.27, "PBEsol": 3.16, "RPBE": 2.86, "optB86b-vdW": 2.96}, "the path's highest hop that moves the guest": {"in which": "the guest moves 2.97 Å", "its top over the lowest pair, eV": {"r²SCAN": 3.34, "PBEsol": 3.23, "RPBE": 2.94, "optB86b-vdW": 3.07}}, "directions": "That barrier is for travel in all three dimensions.", "agreement": "r²SCAN, PBEsol, RPBE and optB86b-vdW put the migration barrier from 3.11 to 3.51 eV, a spread of 11% of r²SCAN's value."}, "rates": {"about": "Each is log₁₀ of a rate in s⁻¹, as ν exp(−E/kT) with that functional's energy. ν is 6.6 THz, the frequency in a sine-shaped well of the limiting hop's r²SCAN height, length and mass. That leaves out the entropy and the number of equivalent hops, which can add two or more decades, and an error of 0.1 eV is 0.75 decades at 400 °C.", "one pair's passages over the highest saddle": {"100 °C": {"r²SCAN": -34.5, "PBEsol": -33.4, "RPBE": -29.2, "optB86b-vdW": -30.3}, "400 °C": {"r²SCAN": -13.4, "PBEsol": -12.8, "RPBE": -10.4, "optB86b-vdW": -11.1}, "800 °C": {"r²SCAN": -3.6, "PBEsol": -3.3, "RPBE": -1.8, "optB86b-vdW": -2.2}}}, "the lowest form, in r²SCAN": {"form": "The guest is on a site of Al, 0.08 Å from its centre. Empty or shared site: Ru (2.5 Å from the guest). An atom of Ru (2.8 Å from the guest) stands on a site of Al.", "guest's nearest atoms' distances, Å": {"Ru": [2.61, 2.61, 2.61, 2.62, 2.62, 2.67, 2.69, 2.84], "Al": [2.94, 2.94, 2.99, 3.04, 3.04]}, "guest's Bader charge, e": 1.59, "guest's Bader volume, Å³": 4.9, "guest's moment, μB": 0.0, "relaxation volume, Å³": 1.9, "atoms around the guest (x y z from it, Å)": "Ru -1.56 -1.52 -1.44; Ru 1.47 1.58 -1.47; Ru 1.44 -1.52 1.57; Ru -1.56 1.51 -1.46; Ru 1.46 1.51 1.56; Ru -1.57 -1.48 1.57; Ru -1.57 1.52 1.57; Ru 0.05 -2.84 -0.05; Al -0.07 0.05 -2.94; Al 2.94 0.05 0.07; Al -0.07 2.99 0.06; Al -0.06 0.04 3.04; Al -3.04 0.03 0.06"}, "the highest saddle, in r²SCAN": {"on a hop in which": "an atom of Al moves 3.12 Å", "that atom's nearest atoms' distances, Å": {"Ru": [2.33, 2.33, 2.33, 2.34]}, "guest's nearest atoms' distances, Å": {"Ru": [2.62, 2.63, 2.63, 2.63, 2.64, 2.64, 2.64, 2.65], "Al": [2.93, 2.97, 2.98, 3.01, 3.02, 3.29]}, "guest's Bader charge, e": 1.59, "guest's Bader volume, Å³": 4.7, "guest's moment, μB": 0.0, "relaxation volume, Å³": 4.5, "atoms around the guest (x y z from it, Å)": "Ru -1.45 -1.62 -1.46; Ru 1.45 -1.64 -1.46; Ru 1.54 1.52 1.49; Ru -1.55 1.52 1.49; Ru 1.70 -1.35 1.51; Ru -1.70 -1.34 1.51; Ru 1.50 1.53 -1.55; Ru -1.50 1.54 -1.55; Al 0.00 0.05 2.93; Al 0.00 -0.03 -2.97; Al 0.00 2.98 -0.01; Al 3.01 0.05 -0.11; Al -3.01 0.06 -0.11; Al 0.00 -2.93 1.50"}, "path": {"about": "Energies here are r²SCAN's with the quicker settings, over form A, which is the lowest with the final ones. These hops can be repeated without end, and each round advances the guest by 2.11 Å along [0 1 1] on average.", "forms": {"A": {"energy, eV": 0.0, "form": "The guest is on a site of Al, 0.08 Å from its centre. Empty or shared site: Ru (2.5 Å from the guest). An atom of Ru (2.8 Å from the guest) stands on a site of Al."}, "B": {"energy, eV": -0.03, "form": "The guest is on a site of Al, 0.1 Å from its centre. Empty or shared site: Ru (2.5 Å from the guest). An atom of Ru (3.9 Å from the guest) stands on a site of Al."}, "C": {"energy, eV": 1.09, "form": "The guest is on a site of Al, 0.02 Å from its centre. Empty site: Al (4.2 Å from the guest)."}, "D": {"energy, eV": 1.24, "form": "The guest is on a site of Al, 0.0 Å from its centre. Empty site: Al (3.0 Å from the guest)."}}, "hops": [{"from": "B", "to": "C", "in which": "an atom of Ru moves 2.14 Å", "top, eV": 1.41}, {"from": "C", "to": "D", "in which": "an atom of Al moves 3.12 Å", "top, eV": 3.49}, {"from": "D", "to": "D", "in which": "the guest moves 2.97 Å", "top, eV": 3.3}, {"from": "D", "to": "C", "in which": "an atom of Al moves 3.12 Å", "top, eV": 3.49}, {"from": "C", "to": "B", "in which": "an atom of Ru moves 2.14 Å", "top, eV": 1.41}]}, "notes_on_the_results": {"doubts": ["The final run for the lowest pair fell 0.08 eV into another electronic or magnetic state, and the atoms weren't relaxed again.", "A host atom's hop limits the path, and atoms can take wrong sites well under its top. Cycles with two host atoms on wrong sites weren't tried, so the barrier is an upper bound.", "The final run for the lone vacancy fell 0.07 eV into another electronic or magnetic state, and the atoms weren't relaxed again."]}, "run_times": ["r²SCAN relaxation of the perfect supercell, in our DFT code (108 atoms): 33 s on 16 vCPUs (AMD EPYC).", "r²SCAN single points at the full cutoff, on the fine mesh with a search for lower electronic states, and on the coarse mesh, in our DFT code, 8 runs (107 to 108 atoms): 963 to 3,201 s each on 16 vCPUs (AMD EPYC, Intel Xeon).", "single points in PBEsol, RPBE, optB86b-vdW, in our DFT code, 4 runs (107 to 108 atoms): 70 to 5,657 s each on 8 vCPUs (AMD EPYC, Intel Xeon).", "relaxations of a reference crystal or molecule in each functional, in our DFT code, 8 runs (1 to 2 atoms): 5 to 15 s each on 8 vCPUs (AMD EPYC).", "a search for forms and paths with the learned potential PET-MAD-S 1.6, which only proposes structures (107 atoms): 1,085 s on 8 vCPUs (Intel Xeon).", "a stretch of the search for the lowest path, which is many r²SCAN relaxations and elastic bands, in our DFT code, 3 runs (107 atoms): 2,007 to 2,790 s each on 16 vCPUs (AMD EPYC, Intel Xeon).", "a search for forms and paths with the learned potential PET-OMat-S 1.0, which only proposes structures (107 atoms): 622 s on 8 vCPUs (AMD EPYC).", "a search for single sites' forms with the learned potential PET-MAD-S 1.6, which only proposes structures, 2 runs (107 to 108 atoms): 60 to 123 s each on 4 vCPUs (AMD EPYC, Intel Xeon).", "r²SCAN relaxations of one site, in our DFT code, 2 runs (107 to 108 atoms): 65 to 74 s each on 8 vCPUs (AMD EPYC)."]}